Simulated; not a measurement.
{"fragment": "Ti(CH3CH(CH2)CH3)(CH3)Cl2", "formula": "TiC5H12Cl2", "abbreviations": {"CH3CH(CH2)CH3": "isobutyl, C4H9"}, "face": "γ-TiAl(110)", "about": "Part of a network of reactions for the thermal atomic layer deposition of TiAl on itself. The slab was cut from the crystal at rev-vdW-DF2's lattice (a = 2.808, c = 4.064 Å), and is 8.4 Å thick, with its lowest 57% of atoms held and Al outermost. Its indices are those of the usual four-atom cell, whose a is √2 times that one. In rev-vdW-DF2 it had the lowest surface energy, by only 1 to 3%, of 8 endings of 5 low-index faces that aren't polar, each in its smallest cell, at chemical potentials midway between those of the film's equilibria with its two neighbouring solids. In rev-vdW-DF2's tests of this slab with Cl, CO and an adatom, a finer k-mesh than the energies' moved an energy of adsorption by up to 0.02 eV (1.3%), a wider cell (where the site was the same) by 0.02 eV (1.4%), and more held layers by 0.09 eV (6.0%), where the percentages are of those energies' mean size. The film is taken to be this form of the crystal, though it may grow in another, or be amorphous. The clean slab has no moment in rev-vdW-DF2, but r²SCAN+rVV10 has a magnetic state that is 5 meV an atom lower, which isn't used.", "method": "Plane-wave PAW DFT. rev-vdW-DF2 made the structures and vibrations, from starts that learned potentials proposed, and r²SCAN+rVV10, optB88-vdW and RPBE are single points on those structures. optB88-vdW is close kin to rev-vdW-DF2, so their agreement shows little, and RPBE has no dispersion, so it binds large fragments too weakly. A star marks what is adsorbed. Each fragment is alone in its cell on a clean face, where a film that grows is crowded and rough. Energies are electronic, with no zero-point energy unless they say so. The slab is Al48Ti36, with its lowest 48 atoms held, in a cell of 1.37 nm² by 27.5 Å, with a dipole correction. Its k-mesh is 2×2 shifted for structures and 3×3 for energies, which are extrapolated from a Gaussian smearing of 0.2 eV. Each energy had a search for lower electronic states. rev-vdW-DF2's also tested for a magnet, and the other methods have spin only where it found one. Free molecules and solids were relaxed in rev-vdW-DF2 too, in cells and meshes of their own, and each method has one cutoff for them and the slab. Atoms count as bonded within 1.22 times the sum of their covalent radii plus 0.1 Å, and hollows of different stacking aren't told apart. Wavenumbers are with the slab held still, so by the reduced mass the stretch of a bond to one of its atoms is too low, by up to about half where that atom is much the lighter.", "search": "The learned potential PET-MAD relaxed 112 starts, which were made by docking it at random sites. It then tried 96 changes to the lowest. Another learned potential relaxed 144 more starts. DFT relaxed 4 of the proposed structures.", "known_errors": ["Against 9 binding energies of H, O and small molecules on Ru, Rh and Ir, derived from measurements, the mean absolute error was 0.33 eV (29% of the mean size) in rev-vdW-DF2, 0.49 (43%) in r²SCAN+rVV10, 0.33 (29%) in optB88-vdW and 0.29 (25%) in RPBE. In rev-vdW-DF2, all of them were too strong. RPBE's error is mostly that of NH₃ and two alkanes, which it binds too weakly or not at all. In rev-vdW-DF2, 7 differences between them of over 0.2 eV (0.61 on average) were 25% off, and 100% had the right sign. So rev-vdW-DF2 missed our pass mark (0.2 eV and 25%, with differences under 50% off and 85% right in sign). Trends between faces are barely tested. No measured case had a halogen, a precursor or a large ligand, or was on Mo or a compound.", "In all 26 whole reactions that were checked against tabulated enthalpies (of metal halides, carbonyls and RuO₄), all four methods put the way from the gaseous precursor to the film too far uphill, by a mean 1.6 to 1.9 eV a molecule (47% to 57% of the mean size). Their spread doesn't show this error, and how it's shared among the steps is unknown.", "A random 75 early fragments were searched again, about three times as hard and from another seed. In rev-vdW-DF2 that found a state over 0.1 eV lower (3% of a mean formation energy) in 6 of them, by at most 0.8 eV. The larger ones among them had had about 50 to 65 starts on PET-MAD, where later ones have 112."], "first_starts_that_became_something_else_on_PET-MAD": {"Ti(CH3CH(CH2)CH3)Cl2* + CH3*": 1, "Ti(CH3CH(CH2)CH3)(CH3)Cl* + Cl*": 1}, "formation_energy_eV": {"reaction": "Ti(solid) + 5 CH4(g) + 2 HCl(g) → Ti(CH3CH(CH2)CH3)(CH3)Cl2* + 5 H2(g)", "rev-vdW-DF2": -1.42, "r²SCAN+rVV10": -1.44, "optB88-vdW": -1.68, "RPBE": 0.85, "range": "2.53 eV, 188% of their mean size (0.26 eV without RPBE)", "signs": "differ, but only by RPBE's"}, "in_rev-vdW-DF2": {"bonded": "Ti to 4 Al and 1 Ti; C to 1 Al (×2); Cl to 1 Al (×2)", "bonds_to_the_slab_Å": {"Ti1–Al(s)": [2.72, 2.73, 2.96, 2.96], "Ti1–Ti(s)": [2.72], "C2–Al(s)": [2.17], "C15–Al(s)": [2.16], "Cl19–Al(s)": [2.35], "Cl20–Al(s)": [2.34]}, "own_bonds_Å": {"Ti1–C2": 2.4, "C2–C5": 1.55, "C5–C7": 1.53, "C5–C11": 1.53, "Ti1–C15": 2.32, "Ti1–Cl19": 2.49, "Ti1–Cl20": 2.5}, "bader_charge_e": -1.8, "bader_charges_e": {"Ti1": 1.15, "C2": -0.66, "C5": 0.07, "C7": 0.01, "C11": 0.02, "C15": -0.71, "Cl19": -0.78, "Cl20": -0.78}, "work_function_eV": {"clean": 4.29, "with_it": 4.24}, "d_band_centre_of_the_bonded_atoms_when_clean_eV": 1.13, "largest_move_of_a_slab_atom_Å": 0.18, "poses_and_their_eV_above_it_on_the_structures_mesh": [["Ti to 4 Al and 1 Ti; C to 1 Al (×2); Cl to 1 Al (×2)", 0.0], ["Ti to 4 Al and 1 Ti; C to 1 Al (×2); Cl to 1 Al (×2)", 0.04], ["Ti to 4 Al and 1 Ti; C to 1 Al (×2); Cl to 1 Al (×2)", 0.05]], "structure_Å": "Ti1 0.00 0.00 1.50; C2 1.53 -1.66 2.30; H3 0.92 -2.58 2.29; H4 1.05 -1.04 3.11; C5 2.94 -2.01 2.86; H6 3.49 -2.56 2.07; C7 3.77 -0.78 3.22; H8 4.76 -1.08 3.59; H9 3.92 -0.12 2.36; H10 3.28 -0.20 4.03; C11 2.80 -2.96 4.05; H12 2.26 -3.88 3.77; H13 3.79 -3.25 4.44; H14 2.24 -2.48 4.87; C15 1.49 1.61 2.27; H16 1.19 1.01 3.15; H17 2.58 1.73 2.41; H18 1.01 2.59 2.38; Cl19 -1.65 1.63 2.40; Cl20 -1.68 -1.62 2.40; Ti(s) -0.15 0.01 -1.22; Al(s) 1.90 1.42 0.16; Al(s) -2.21 1.42 0.13; Al(s) 1.91 -1.41 0.18; Al(s) -2.22 -1.40 0.13"}, "run_times": ["a search for a fragment's poses with the learned potential PET-MAD (104 atoms): 1,371 s on 16 vCPUs (Intel Xeon).", "relaxations with a learned potential, and not DFT (104 atoms): 36 s on one shared H100.", "rev-vdW-DF2 relaxation of a slab, 5 runs (84 to 104 atoms): 24 to 254 s each on 16 vCPUs (AMD EPYC, Intel Xeon).", "rev-vdW-DF2 single point on a slab, with a search for lower electronic states, 3 runs (84 to 104 atoms): 22 to 363 s each on 16 vCPUs (AMD EPYC).", "r²SCAN+rVV10 single point on a slab, with a search for lower electronic states, 2 runs (84 to 104 atoms): 122 to 144 s each on 16 vCPUs (AMD EPYC).", "optB88-vdW single point on a slab, with a search for lower electronic states, 2 runs (84 to 104 atoms): 37 to 138 s each on 16 vCPUs (AMD EPYC).", "RPBE single point on a slab, with a search for lower electronic states, 2 runs (84 to 104 atoms): 27 to 51 s each on 16 vCPUs (AMD EPYC).", "rev-vdW-DF2 force constants of an adsorbate by finite differences in the DFT code, 4 runs (104 atoms): 455 to 1,968 s each on 16 vCPUs (AMD EPYC, Intel Xeon)."]}